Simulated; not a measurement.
{"formula": "As2Te2O9", "space_group": "Cc", "property": "large polarons", "method": {"name": "r²SCAN, by Fröhlich's model and Feynman's solution of it, from the band masses, the Born charges and the vibrations at Γ", "program": "dft", "known_error": "In our tests on six simple semiconductors and halides, the electrons' coupling lay within 20% of the value that follows from measurements in five (listed by Devreese, arXiv:cond-mat/0004497) and was half of it in CuCl (whose measured phonon we took from memory), and holes, edges of d or f bands and compounds of Pb, Bi or Po weren't tested."}, "notes": ["Spin–orbit coupling is left out. Where an edge is made of the levels of As or Te, other than s levels, it can change that carrier's mass severalfold, and the other values change with the mass.", "Masses are in electron masses, at the polar phonons' energy from each band edge, and α is the Fröhlich coupling. The model leaves out short-range forces, which can trap a carrier whatever its α.", "Here k is in the reciprocal vectors of the cell that is given.", "The remaining notes are on the crystal's structure and ground state.", "The gap in r²SCAN is typically 20 to 30% too narrow, by our tests."], "structure": {"cell": {"a": 5.562, "b": 14.016, "c": 9.927, "beta": 104.42}, "sites": [["As", "4a", 0, 0.0935, 0], ["As", "4a", 0.0626, 0.1878, 0.586], ["Te", "4a", 0.0276, 0.4645, 0.0559], ["Te", "4a", 0.2635, 0.2079, 0.2923], ["O", "4a", 0.0128, 0.1951, 0.4107], ["O", "4a", 0.0156, 0.2067, 0.9474], ["O", "4a", 0.0345, 0.294, 0.6602], ["O", "4a", 0.0881, 0.0924, 0.1769], ["O", "4a", 0.1932, 0.02, 0.9412], ["O", "4a", 0.2073, 0.4481, 0.4397], ["O", "4a", 0.3555, 0.1456, 0.6459], ["O", "4a", 0.3607, 0.3893, 0.1312], ["O", "4a", 0.483, 0.1121, 0.391]], "relaxed_in": "r²SCAN", "starting_structure": "a guess, made by putting other elements into another crystal's structure, and relaxing or resizing it with learned potentials"}, "values": {"electron_frohlich_coupling": 2.85, "electron_polaron_binding_meV": 182, "electron_polaron_mass_m_e": 1.7, "hole_frohlich_coupling": 4.84, "hole_polaron_binding_meV": 322, "hole_polaron_mass_m_e": 12, "mean_longitudinal_polar_phonon_meV": 62}, "ground_state": {"method": "r²SCAN", "program": "dft", "energy_above_hull_meV_per_atom": 9, "magnetic_order": "none"}, "notes_on_the_results": {"notes": ["ε∞ is 3.96 and ε₀ is 16.3, and 1/ε∞ − 1/ε₀, as a mean over directions, is 0.190. The longitudinal polar modes that screen most lie between 31 and 110 meV. One mean stands for them only roughly.", "Electrons, at Γ: the conductivity mass is 0.93, and α uses ⟨√m⟩² = 0.93. Summed over the polar modes, α is 2.85, and with a mean phonon of 61 meV the length √(ħ/2mω) is 8.2 Å. The polaron is bound by 182 meV, and its mass is 1.7.", "Holes, at the zone-boundary point k = (0, 1, 0): the conductivity mass is 3.3, and α uses ⟨√m⟩² = 2.7. Summed over the polar modes, α is 4.84, and with a mean phonon of 62 meV the length √(ħ/2mω) is 4.8 Å. The polaron is bound by 322 meV, and its mass is 12. So heavy a carrier, with so short a length, may really be a small polaron, which this model doesn't describe. Another valley at a point near k = (0.45, 0, 0.15), 0.07 eV further from the gap, is left out.", "Each band within 0.12 eV of an edge is calculated out to 0.4 Å⁻¹ from it, and interpolated smoothly between the calculated directions. The conductivity mass is from the carriers' mean squared speed in those bands, by Boltzmann's weights. Their kT is set to two fifths of the phonons' energy, so that a parabolic band's current would be carried at that energy.", "For the coupling and the range of masses, a band is taken as a parabola in each direction, which understates α and the polaron's mass where it flattens further out. Where it doesn't reach the phonons' energy, the parabola is fitted where it comes nearest to that, and is rough. In the coupling, a split-off band counts by its Boltzmann factor at 300 K, or is left out if it's over 0.04 eV away and flat in some direction. A polaron's mass is the conductivity mass times the factor that Feynman's whole solution gives for the ellipsoid that best fits its band."]}, "run_times": {"this_property": ["r²SCAN DFPT Γ-point phonons, permittivity and Born charges with their ground state (26 atoms, 30 k-points, further k-points of its own for the field's response): 1.7 min on 16 vCPUs (Intel Xeon).", "r²SCAN single point with band energies, 2 runs (26 atoms, 30 k-points, bands at 105 k-points): 57 to 93 s each on 16 vCPUs (Intel Xeon).", "r²SCAN single point with band energies, 3 runs (26 atoms, 30 k-points, bands at 10 k-points): 48 to 50 s each on 4 vCPUs (Intel Xeon), summing to 2.4 min.", "Together these used 77 vCPU-minutes."]}}